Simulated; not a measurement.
{"formula": "CsPbCl3", "space_group": "Pm-3m", "property": "the elastic constants, and the bulk, shear and Young's moduli", "method": {"name": "small strains, starting from the crystal as relaxed in r²SCAN+D4", "program": "our DFT code", "run_in": "r²SCAN+D4", "as_run": ["Our DFT code strained the relaxed crystal, in r²SCAN+D4."], "in_general": "The cell is strained slightly along each independent direction, its atoms are relaxed, and the elastic constants are read from the stresses, in the ground state's own method and magnetic order. The moduli are Hill's means for a dense polycrystal at 0 K. They say how a perfect crystal gives at first, and nothing of when it yields or breaks. Our DFT code, VASP or ABINIT gives the forces and stresses, and our own scripts fit the constants to them. Outside our DFT code they also relax the atoms, and they correct VASP's stress for its cutoff."}, "notes": ["Our DFT code strained the relaxed crystal, in r²SCAN+D4."], "caution": "Some of these results are doubtful; see the notes after them.", "values": {"bulk_modulus_in_GPa": 25, "shear_modulus_in_GPa": 11, "Young's_modulus_in_GPa": 28}, "structure": {"cell": {"a": 5.654}, "sites": [["Cs", "1a", 0, 0, 0], ["Pb", "1b", 0.5, 0.5, 0.5], ["Cl", "3c", 0, 0.5, 0.5]], "relaxed_in": "r²SCAN+D4", "starting_structure": "a calculated one from the Materials Project"}, "notes_on_the_results": {"notes": ["Elastic constants in GPa (atoms relaxed under strains of about 1%): C₁₁ = 59.4, C₁₂ = 8.3, C₄₄ = 5.4.", "A polycrystal, by Hill's mean: bulk modulus 25.4 GPa, shear modulus 10.7 GPa, Young's modulus 28.1 GPa, Poisson's ratio 0.32. The crystal is so anisotropic that the mean is only a rough guide, since Reuss's and Voigt's bounds put the shear modulus between 7.9 and 13.5 GPa.", "A scan of these strained cells with the program dftd4 found no sharp step in D4."]}, "run_times": {"this_calculation": ["Our DFT code, r²SCAN+D4 relaxation in a fixed cell for the elastic constants, 3 runs (5 atoms, 5×5×5 k-mesh, 1 step): 3 to 10 s each on 4 vCPUs, summing to 18 s.", "dftd4, D4 dispersion coefficients under strain (5 atoms): 1 s on 4 vCPUs (Intel Xeon).", "Together these used 76 vCPU-seconds."]}}